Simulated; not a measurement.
{"formula": "Na6MnF8", "space_group": "Fm-3m", "property": "magnetic ground state among collinear orders", "method": {"name": "r²SCAN+U (U = 1.7 eV on Mn)", "program": "dft", "known_error": "On oxides and halides with a U in our tests, it told rightly whether a magnet has a net moment or is an antiferromagnet in 158 of 184, missed measured ordered moments by 0.3 μB on average, and gave an order to 10 of 11 that really have none. Its competing phases and elements may have used any of our builds. Put on one zero, their energies agreed within 0.13 meV per atom in nine of ten, but about one magnetic run in fifty ended in another state."}, "notes": ["The moments are spins alone, and a site's is that within a sphere whose radius is about 0.4 of its atom's shortest bond.", "A label such as F2 counts that element's sites, in the structure's order.", "In our tests on five chlorides and bromides, the gap in r²SCAN with a U was up to 1.5 eV too narrow. We have tested no fluoride, whose gap may be several eV too narrow."], "caution": "Some of these results are doubtful; see the notes after them.", "structure": {"cell": {"a": 9.233}, "sites": [["Na", "24d", 0, 0.25, 0.25], ["Mn", "4a", 0, 0, 0], ["F", "8c", 0.25, 0.25, 0.25], ["F", "24e", 0.2281, 0, 0]], "relaxed_in": "r²SCAN+U (U = 1.7 eV on Mn)", "starting_structure": "a calculated one, made by putting other elements into a structure from the Materials Project or the Crystallography Open Database and relaxing it with the learned potential PET-OMat"}, "values": {"magnetic_order": "ferromagnetic", "kind_of_order_is_decided_in_this_method": false, "net_moment_μB_per_formula_unit": 5.0, "magnetisation_T": 0.3, "site_moments_μB": {"Mn": 4.23, "F2": 0.03}, "list_of_orders": [{"order": "spins opposed in 2/3 of the Mn–Mn pairs at 6.53 Å", "energy_meV_per_magnetic_atom": -0.1}, {"order": "spins opposed in half of the Mn–Mn pairs at 6.53 Å", "energy_meV_per_magnetic_atom": -0.1}, {"order": "parallel spins", "energy_meV_per_magnetic_atom": 0}]}, "ground_state": {"method": "r²SCAN+U", "program": "dft", "energy_above_hull_meV_per_atom": 11}, "notes_on_the_results": {"notes": ["By their coarse meshes of k-points, the list's energies can be several meV off.", "The lowest orders that were compared lie within 1 meV per magnetic atom of each other, so in this method the crystal would order only below about 10 K, if at all, unless other pairs of spins couple more strongly.", "The magnetic order is undecided, since the lowest states are too close to rank with confidence. One of them has opposed spins and no net moment, and the values are for another.", "No state is clearly lower than this one, of those found from three collinear starts. The list's distances and energies, per Mn, are from rougher runs with fewer k-points, on the structure relaxed from parallel spins. With the full k-points, and relaxed only where that promised a gain, the best other state lies 0.1 meV per Mn lower. That is so slight that parallel spins are shown by convention. The gap depends on the order: in r²SCAN+U and on the same k-points, another state, with opposed spins and no net moment, has a gap that is 0.12 eV wider."]}}